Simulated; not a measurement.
{"title": "Dissociative adsorption, on bare Ti(0001): N₂H₄ dissociates at its N–N bond", "sort": "dissociative adsorption", "process": "Steps of this sort occur in chemical vapour and atomic layer deposition. These molecules and this surface are one of many combinations that were calculated for comparison, and need not be a working process.", "equation": "N₂H₄ → NH₂* + NH₂*", "notation": "A star marks what is bound to the surface.", "surface": "bare Ti(0001)", "molecules": ["N₂H₄, hydrazine"], "series": [{"series": "on several surfaces: N₂H₄ dissociates at its N–N bond", "what_changes": "the surface", "here": "bare Ti(0001)"}], "method": {"slab": "The slab was cut from the bulk crystal, with 4 atomic layers. The lowest 2 are held at the bulk's places. The cell has r²SCAN+rVV10's own lattice constants. For this record DFT relaxed all but the 32 held atoms of the slab's 64 (Ti₆₄), in a periodic cell of 11.71 by 11.71 Å at 120° (1.19 nm²) that is 25 Å high.", "dft": "Plane-wave PAW DFT in our DFT code, with a cutoff of 510 eV (around which the plane waves fade out), a 3×3 mesh of k-points centred on Γ, Gaussian smearing of 0.2 eV and a dipole correction. Each gas is one molecule in a box, at the same cutoff. Structures were converged on r²SCAN+rVV10's own forces, to 0.03 eV/Å unless a doubt says otherwise, by our optimiser, in which a learned potential only chooses the next point. Each energy is then a single point with a search for lower electronic states, magnetic ones included. That search keeps the metal's magnetic order.", "search": "Paths were searched with the potential PET-MAD (PET-MAD-S 1.6, learned from r²SCAN without spin), with D3(BJ) added. From 2 choices of reacting atoms it relaxed 224 poses with the bonds half made, tried to climb from 39 of them to saddles, and drove the bonds from 20 other starts, and found 16 paths, repeats included. The choices were of these sorts: over one Ti atom; with the molecule's N brought to a Ti atom bonded to nine Ti, and its N to a Ti atom bonded to nine Ti. A second learned potential made 184 further searches for saddles and relaxed 200 poses of the adsorbed gas. 5 of the lowest paths were then tried in DFT. The record gives one that runs downhill from the gas if there is one, and otherwise the lowest, preferring those without side reactions. Each saddle has a negative curvature in DFT, and was followed down on both sides. A lower path, or another reaction altogether, may exist. Any barrier between the gas and the path's start wasn't searched for in DFT.", "zero_point_terms": "They are harmonic, from the vibrations of 8 atoms at and around the reacting bonds, with all the others held. Each is for r²SCAN+rVV10's own states, and needn't suit a method whose value is between others.", "warnings": "The optimiser's points go through the program's interface for dynamics, which can warn of a trajectory's energy whenever the search jumps to an unrelated structure. A real change of electronic state at a given structure shows against its single point, and is then listed as a doubt."}, "known_errors": ["This sort of step missed our check against measurements. Against 10 barriers from the gas to the dissociation of H₂, CH₄ and NH₃ on elemental metals, derived from experiments, r²SCAN+rVV10 was off by 0.34 eV on average (55% of their mean size), and too low in 9. Of 24 differences over 0.3 eV between those cases, r²SCAN+rVV10 had the right sign in 24, and was off by 0.26 eV (35%) on average. Most of the references are for a rigid face, where ours relaxes. That of H₂ on Ru is on the way in from the gas, where ours is a later saddle. No precursor was checked.", "In 97 random steps of this kind, searched with one potential, a second search with twice the tries found a path more than 0.1 eV lower, or one with no barrier, in 16, where barriers averaged 0.9 eV. Three slower ones hadn't ended, and neither search can find a mechanism that wasn't among its routes.", "On our structures, mostly of non-metals, VASP's single points repeated 133 of r²SCAN+rVV10's barriers to 0.008 eV on average (1% of their mean size), and 159 reaction energies to 0.012 eV (1%). A finer k-mesh moved such values by under 0.01 eV on average (under 1%), and by 0.17 eV at most.", "Energies are electronic ones, extrapolated to no smearing, with no zero-point, thermal or entropy terms and no spin–orbit coupling. They hold for this slab and coverage, and the slab's size wasn't varied for this case."], "doubts": ["Some of these results are doubtful; see the notes after them."], "reacting_bonds": {"site_and_mechanism": "with the molecule's N brought to a Ti atom bonded to nine Ti, and its N to a Ti atom bonded to nine Ti", "bonds_to_break": ["N65–N66"], "pairs_that_the_search_drew_together": ["N65–Ti57", "N66–Ti58"]}, "outcome": "One saddle was found on the path.", "values": [{"quantity": "barrier, for a part of the step", "definition": "The energy of the saddle less that of intermediate 1.", "eV": null, "withheld_because": ["What the step parts has already parted in intermediate 1, and lies closer again at the saddle. So the path doesn't climb from the step's reactant, and that saddle may be a later rearrangement's."]}, {"quantity": "saddle's energy from the gas, for a part of the step", "definition": "The energy of the saddle less that of the reactants apart. It's negative where the saddle lies below the gas's level.", "eV": null, "withheld_because": ["What the step parts has already parted in intermediate 1, and lies closer again at the saddle. So the path doesn't climb from the step's reactant, and that saddle may be a later rearrangement's."]}, {"quantity": "reverse barrier, for a part of the step", "definition": "The energy of the saddle less that of intermediate 2.", "eV": null, "withheld_because": ["What the step parts has already parted in intermediate 1, and lies closer again at the saddle. So the path doesn't climb from the step's reactant, and that saddle may be a later rearrangement's."]}, {"quantity": "largest rise", "definition": "Each method's own largest rise from one state to a later one, between the reactants and the products, among the states that it calculated. In r²SCAN+rVV10 it's from intermediate 1 to the saddle.", "eV": null, "withheld_because": ["What the step parts has already parted in intermediate 1, and lies closer again at the saddle. So the path doesn't climb from the step's reactant, and that saddle may be a later rearrangement's."]}, {"quantity": "adsorption energy", "definition": "The energy of the path's start less that of the reactants apart. It's negative where the gas binds, before it reacts. Only places near the reacting sites were searched.", "eV": {"r²SCAN+rVV10": -1.4, "rev-vdW-DF2": -1.64, "RPBE": -0.79}, "zero_point_term_to_add_eV": {"r²SCAN+rVV10": 0.06}}, {"quantity": "reaction energy", "definition": "The energy of the path's end less that of the reactants apart. It's negative where the step releases energy. The product is the minimum in which this path ends, and may not be the lowest.", "eV": {"r²SCAN+rVV10": -5.46, "rev-vdW-DF2": -5.38, "RPBE": -4.27}, "zero_point_term_to_add_eV": {"r²SCAN+rVV10": -0.15}}], "notes": ["Where two minima follow each other on the path, the saddle between them wasn't located. They can differ in conformation or in bonding.", "A separate search over sites and conformers found no product of this equation alone that lies more than 0.05 eV below this path's.", "In the potential, 9 of the 16 paths that were found reached the product with no saddle.", "No rate is given, since the barrier or the vibrations that were calculated don't support one.", "rev-vdW-DF2's values are less sure, since the program warned of the surface before the step, the path's start, intermediate 1, the saddle, intermediate 2 and the path's end (unconfirmed state).", "In rev-vdW-DF2 the atoms' moments differ much from r²SCAN+rVV10's in the surface before the step, the path's start, intermediate 1, the saddle, intermediate 2 and the path's end.", "In RPBE the atoms' moments differ much from r²SCAN+rVV10's in the surface before the step, the path's start, intermediate 1, the saddle, intermediate 2 and the path's end."], "states": {"about": "All of these are r²SCAN+rVV10's, unless a key names another method. An atom's number is its place in the cell, and a bonded neighbour is any atom within about 1.3 times the sum of the covalent radii, which at a saddle can be a mere contact. Energies count from the surface before the step, with any arriving gas far away. An imaginary wavenumber is from DFT's curvature along a direction that the optimiser's model gave, so its size is a lower limit. Stiff vibrations are the harmonic ones above 1300 cm⁻¹, of the atoms around the reacting bonds alone. Bader's charges are left out where their basins were doubtful, and on a slab with covalent bonds between like atoms, where their signs can mislead. Löwdin's are on another scale, and are too positive by the electrons that their orbitals miss, as their mean shows. Atoms' moments are Hirshfeld's. Where a molecule has no bound empty level, its LUMO is a state of its box. A d band's centre is taken from 10 eV below the Fermi level to 5 eV above. The dipole is the whole cell's, and is positive where its positive end is on top.", "in_order": [{"state": "the surface before the step", "is": "a minimum", "bonded_neighbours_Å": {"Ti57": "9 Ti at 2.77 to 2.93", "Ti58": "9 Ti at 2.77 to 2.93"}, "loewdin_charges_e": {"Ti57": 0.2, "Ti58": 0.2, "mean of all atoms": 0.18}, "moments_muB": {"cell": 0.58, "Ti57": -1.5, "Ti58": -1.5}, "work_function_eV": 4.06, "d_band_centres_from_the_fermi_level_eV": {"Ti57": 1.01, "Ti58": 1.0}, "cell's_moment_by_method_muB": {"r²SCAN+rVV10": 0.6, "rev-vdW-DF2": 13.9, "RPBE": 1.9}, "dipole_e_Å": 0.01}, {"state": "the arriving gas", "is": "a molecule of N₂H₄", "lengths_Å": {"N65–N66": 1.43}, "stiff_vibrations_per_cm": [1305, 1338, 1673, 1686, 3441, 3453, 3547, 3556], "bonded_neighbours_Å": {"N65": "H68 1.01, H67 1.02, N66 1.43", "N66": "H69 1.01, H70 1.02, N65 1.43"}, "bader_charges_e": {"N65": -0.69, "N66": -0.69}, "loewdin_charges_e": {"N65": -0.51, "N66": -0.51, "mean of all atoms": 0.04}, "homo_lumo_gap_eV": {"r²SCAN+rVV10": 5.77}}, {"state": "the path's start", "is": "a minimum", "energy_eV": -1.4, "lengths_Å": {"N65–N66": 1.45, "N65–Ti57": 2.3, "N66–Ti58": 2.3}, "stiff_vibrations_per_cm": [1369, 1602, 1607, 3338, 3345, 3438, 3444], "bonded_neighbours_Å": {"Ti57": "N65 2.30, 9 Ti at 2.87 to 3.02", "Ti58": "N66 2.30, 9 Ti at 2.86 to 3.05", "N65": "H68 1.02, H67 1.02, N66 1.45, Ti57 2.30", "N66": "H69 1.02, H70 1.02, N65 1.45, Ti58 2.30"}, "loewdin_charges_e": {"Ti57": 0.32, "Ti58": 0.32, "N65": -0.47, "N66": -0.47, "mean of all atoms": 0.17}, "moments_muB": {"cell": 0.93, "Ti57": -1.19, "Ti58": -1.21, "N65": -0.08, "N66": -0.08}, "work_function_eV": 3.07, "dipole_e_Å": 0.66}, {"state": "intermediate 1", "is": "a minimum", "energy_eV": -5.32, "lengths_Å": {"N65–N66": 4.49, "N65–Ti57": 2.26, "N66–Ti58": 2.15}, "stiff_vibrations_per_cm": [1526, 1531, 3334, 3351, 3385, 3402], "bonded_neighbours_Å": {"Ti57": "N65 2.26, 9 Ti at 2.75 to 3.02", "Ti58": "N66 2.15, 9 Ti at 2.80 to 3.01", "N65": "H67 1.02, H68 1.02, Ti61 2.15, Ti62 2.26, Ti57 2.26", "N66": "H69 1.02, H70 1.03, Ti58 2.15, Ti54 2.24, Ti53 2.25"}, "loewdin_charges_e": {"Ti57": 0.26, "Ti58": 0.36, "N65": -0.93, "N66": -0.93, "mean of all atoms": 0.16}, "moments_muB": {"cell": 3.01, "Ti57": -1.02, "Ti58": -1.09, "N65": -0.11, "N66": -0.09}, "work_function_eV": 3.48, "dipole_e_Å": 0.39, "other_bonds_since_the_reactants": "Ti53–N66, Ti54–N66, Ti61–N65 and Ti62–N65 formed"}, {"state": "the saddle", "is": "a saddle", "energy_eV": -5.2, "lengths_Å": {"N65–N66": 3.67, "N65–Ti57": 2.13, "N66–Ti58": 2.14}, "imaginary_wavenumber_per_cm": 112, "stiff_vibrations_per_cm": [1488, 1529, 3298, 3315, 3355, 3388], "bonded_neighbours_Å": {"Ti57": "N65 2.13, 9 Ti at 2.73 to 3.00", "Ti58": "N66 2.14, 9 Ti at 2.82 to 2.99", "N65": "H67 1.03, H68 1.03, Ti62 2.13, Ti57 2.13", "N66": "H69 1.02, H70 1.03, Ti58 2.14, Ti53 2.25, Ti54 2.26"}, "loewdin_charges_e": {"Ti57": 0.27, "Ti58": 0.4, "N65": -0.94, "N66": -0.93, "mean of all atoms": 0.16}, "moments_muB": {"cell": 4.07, "Ti57": -0.7, "Ti58": -0.97, "N65": -0.06, "N66": -0.08}, "work_function_eV": 3.48, "dipole_e_Å": 0.39, "other_bonds_since_the_reactants": "Ti53–N66, Ti54–N66 and Ti62–N65 formed"}, {"state": "intermediate 2", "is": "a minimum", "energy_eV": -5.47, "lengths_Å": {"N65–N66": 3.1, "N65–Ti57": 2.22, "N66–Ti58": 2.18}, "stiff_vibrations_per_cm": [1521, 1539, 3331, 3336, 3384, 3386], "bonded_neighbours_Å": {"Ti57": "N65 2.22, 9 Ti at 2.75 to 3.00", "Ti58": "N66 2.18, N65 2.27, 9 Ti at 2.83 to 2.97", "N65": "H68 1.02, H67 1.03, Ti62 2.15, Ti57 2.22, Ti58 2.27", "N66": "H69 1.02, H70 1.03, Ti58 2.18, Ti54 2.22, Ti53 2.23"}, "loewdin_charges_e": {"Ti57": 0.28, "Ti58": 0.44, "N65": -0.93, "N66": -0.92, "mean of all atoms": 0.16}, "moments_muB": {"cell": 3.27, "Ti57": -0.98, "Ti58": -0.89, "N65": -0.08, "N66": -0.08}, "work_function_eV": 3.48, "dipole_e_Å": 0.39, "other_bonds_since_the_reactants": "Ti53–N66, Ti54–N66, Ti58–N65 and Ti62–N65 formed"}, {"state": "the path's end", "is": "a minimum", "energy_eV": -5.46, "lengths_Å": {"N65–N66": 3.1, "N65–Ti57": 2.23, "N66–Ti58": 2.26}, "stiff_vibrations_per_cm": [1512, 1538, 3326, 3344, 3384, 3393], "bonded_neighbours_Å": {"Ti57": "N65 2.23, 9 Ti at 2.77 to 3.01", "Ti58": "N65 2.18, N66 2.26, 9 Ti at 2.83 to 2.99", "N65": "H67 1.02, H68 1.02, Ti58 2.18, Ti62 2.21, Ti57 2.23", "N66": "H70 1.02, H69 1.03, Ti54 2.16, Ti53 2.21, Ti58 2.26"}, "loewdin_charges_e": {"Ti57": 0.3, "Ti58": 0.45, "N65": -0.92, "N66": -0.93, "mean of all atoms": 0.16}, "moments_muB": {"cell": 3.3, "Ti57": -1.01, "Ti58": -0.9, "N65": -0.08, "N66": -0.08}, "work_function_eV": 3.48, "dipole_e_Å": 0.39, "other_bonds_since_the_reactants": "Ti53–N66, Ti54–N66, Ti58–N65 and Ti62–N65 formed"}]}, "structures": {"about": "Positions in Å of the reacting groups and the atoms that hold them, with the vacuum along +z. The slab is periodic in its plane, so two bonded atoms may be printed a cell apart. The minima and saddles are r²SCAN+rVV10's.", "the path's start": "Ti53 4.35 0.82 12.80; Ti54 2.95 3.35 12.95; Ti57 7.35 0.83 13.15; Ti58 5.90 3.43 13.15; Ti62 8.80 3.41 12.80; N65 7.10 1.60 15.31; N66 6.07 2.61 15.30; H67 8.00 2.08 15.41; H68 6.99 0.96 16.10; H69 6.15 3.24 16.09; H70 5.17 2.13 15.37", "the saddle": "Ti53 4.33 0.85 12.96; Ti54 2.97 3.33 12.99; Ti57 7.31 0.80 12.89; Ti58 5.89 3.40 13.09; Ti62 8.87 3.36 12.94; N65 8.12 2.03 14.42; N66 4.48 2.53 14.46; H67 8.00 2.81 15.09; H68 8.27 1.22 15.03; H69 4.02 3.13 15.13; H70 4.83 1.76 15.05", "the path's end": "Ti53 4.40 0.90 12.95; Ti54 2.87 3.37 13.03; Ti57 7.41 0.83 12.98; Ti58 5.85 3.37 13.11; Ti62 8.75 3.34 12.95; N65 7.35 2.50 14.45; N66 4.25 2.51 14.45; H67 7.92 3.01 15.13; H68 6.85 1.83 15.04; H69 4.44 3.33 15.04; H70 4.05 1.78 15.14"}, "notes_on_the_results": {"doubts": ["This slab's lowest state is magnetic in r²SCAN+rVV10, and more weakly so in RPBE, which wasn't checked against a measurement.", "N65–N66 parted between the path's start and intermediate 1, where no saddle was located, so the saddles given are those of other parts of the step.", "At the saddle none of the step's own bonds is clearly forming or breaking: each is either well beyond a bond's length or little changed by the unstable mode, in which N65 moves most. So it's either a very loose saddle or that of another motion on the way, such as a group's turning. Values that rest on it are this path's, and a better path may lie lower.", "An adsorbate that quenches this slab's large moments in r²SCAN+rVV10 pays for that, so it may bind too weakly there."]}, "run_times": ["search for the step's paths with the learned potential PET-MAD and D3(BJ) (70 atoms): 1,663 s on 16 vCPUs (Intel Xeon).", "first guesses at the step's saddles with the learned potential PET-MAD and D3(BJ) (70 atoms): 180 s on 16 vCPUs (Intel Xeon).", "searches for saddles and their ends with a learned potential, and not DFT, 3 runs (70 atoms): 28 to 45 s each on one shared H100.", "turning groups about their bonds, with no energies: 3 s on 4 vCPUs (Intel Xeon).", "relaxations with a learned potential, and not DFT, 2 runs (70 atoms): 11 to 31 s each on one shared H100.", "checks of the proposed structures with the learned potential PET-MAD and D3(BJ), 2 runs (70 atoms): 19 to 126 s each on 8 vCPUs (Intel Xeon).", "r²SCAN+rVV10 relaxation in our DFT code, with the learned potential PET-MAD choosing the steps, 9 runs (64 to 70 atoms): 275 to 2,589 s each on 32 vCPUs (AMD EPYC, Intel Xeon).", "r²SCAN+rVV10 single point in our DFT code, with a search for lower electronic states, 14 runs (64 to 70 atoms): 210 to 1,063 s each on 32 vCPUs (AMD EPYC, AMD EPYC 9755, Intel Xeon).", "r²SCAN+rVV10 relaxation of a molecule in our DFT code, with the learned potential PET-MAD choosing the steps (6 atoms): 12 s on 8 vCPUs (AMD EPYC).", "r²SCAN+rVV10 single point of a molecule in our DFT code, with a search for lower electronic states (6 atoms): 12 s on 8 vCPUs (AMD EPYC).", "r²SCAN+rVV10 search for saddles and their ends in our DFT code, with the learned potential PET-MAD choosing the steps (70 atoms): 49,579 s on 32 vCPUs (Intel Xeon).", "search for the lowest product with the learned potential PET-MAD and D3(BJ) (70 atoms): 179 s on 16 vCPUs (Intel Xeon).", "rev-vdW-DF2 single point of a molecule in our DFT code, with a search for lower electronic states (6 atoms): 9 s on 8 vCPUs (AMD EPYC).", "RPBE single point of a molecule in our DFT code, with a search for lower electronic states (6 atoms): 5 s on 8 vCPUs (AMD EPYC).", "rev-vdW-DF2 single point in our DFT code, with a search for lower electronic states, 2 runs (64 to 70 atoms): 432 to 643 s each on 32 vCPUs (AMD EPYC).", "RPBE single point in our DFT code, with a search for lower electronic states, 2 runs (64 to 70 atoms): 239 to 987 s each on 32 vCPUs (AMD EPYC, Intel Xeon).", "rev-vdW-DF2 single points on 4 structures in our DFT code, with a search for lower electronic states (70 atoms): 2,497 s on 32 vCPUs (Intel Xeon).", "RPBE single points on 4 structures in our DFT code, with a search for lower electronic states (70 atoms): 755 s on 32 vCPUs (AMD EPYC).", "r²SCAN+rVV10 force constants by finite differences in our DFT code, 6 runs (64 to 70 atoms): 1,168 to 2,867 s each on 32 vCPUs (AMD EPYC, AMD EPYC 9755, Intel Xeon).", "r²SCAN+rVV10 force constants by finite differences in our DFT code (6 atoms): 61 s on 8 vCPUs (AMD EPYC)."]}